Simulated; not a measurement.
{"formula": "LaCo4Si", "space_group": "Cmmm", "property": "magnetic ground state among collinear orders", "method": {"name": "r²SCAN", "program": "dft", "known_error": "On metals of V to Ni other than oxides and halides in our tests, it told rightly whether a magnet has a net moment or is an antiferromagnet in 82 of 96, made strong magnets' net moments 14% too large on average, and gave moments to 13 of 22 that have no magnetic order. Its competing phases and elements may have used any of our builds. Put on one zero, their energies agreed within 0.13 meV per atom in nine of ten, but about one magnetic run in fifty ended in another state."}, "notes": ["The moments are spins alone, and a site's is that within a sphere whose radius is about 0.4 of its atom's shortest bond.", "A label such as Co1 counts that element's sites, in the structure's order.", "r²SCAN puts the magnetic metals Cr, Fe and Co too low in energy beside many of their compounds, so one that has been made can seem unstable, most of all where that element is among its competing phases.", "Plain r²SCAN's moments in the antiferromagnetic metals that we tested were about right where the measured ones are large, but 1 to 2 μB too high where those are about 2 μB or less. Plain r²SCAN also gives moments, small or large, to many metals that have no magnetic order."], "caution": "Some of these results are doubtful; see the notes after them.", "structure": {"cell": {"a": 5.16, "b": 8.696, "c": 3.942}, "sites": [["La", "2a", 0, 0, 0], ["Co", "4f", 0.25, 0.25, 0.5], ["Co", "4i", 0, 0.3173, 0], ["Si", "2c", 0.5, 0, 0.5]], "relaxed_in": "r²SCAN", "starting_structure": "a guess, made by putting other elements into another crystal's structure, and relaxing or resizing it with learned potentials"}, "values": {"magnetic_order": "antiferromagnetic", "kind_of_order_is_decided_in_this_method": true, "net_moment_μB_per_formula_unit": 0.0, "site_moments_μB": {"Co1": [1.71, -1.71], "Co2": [1.7, -1.7]}, "list_of_orders": [{"order": "the ground state's order (spins opposed in none of the Co1–Co2 pairs at 2.43 Å and all of the Co2–Co2 pairs at 3.18 Å)", "energy_meV_per_magnetic_atom": -61}, {"order": "parallel spins", "energy_meV_per_magnetic_atom": 0}, {"order": "spins opposed in half of the Co1–Co2 pairs at 2.43 Å and all of the Co2–Co2 pairs at 3.18 Å", "energy_meV_per_magnetic_atom": 93}]}, "ground_state": {"method": "r²SCAN", "program": "dft", "energy_above_hull_meV_per_atom": 144}, "notes_on_the_results": {"notes": ["By their coarse meshes of k-points, the list's energies can be several meV off.", "Spins are parallel out to 2.83 Å, and opposed in all of the Co2–Co2 pairs at 3.18 Å and in none of the Co1–Co1 pairs at 3.94 Å.", "This is the lowest state found from 23 collinear starts. The list's distances and energies, per Co, are from rougher runs with fewer k-points, on one structure close to the final one. With the two compared states relaxed and with the full k-points, this state lies 41 meV per Co below parallel spins. The list leaves out further states, from +119 up."]}}